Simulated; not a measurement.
{"formula": "BaLaMnH6", "space_group": "F-43m", "property": "spin–orbit splittings at the band edges", "method": {"name": "r²SCAN with spin–orbit coupling", "program": "dft", "known_error": "In our tests on 11 semiconductors with no atom heavier than tellurium, r²SCAN's split-off energies were typically 5% under the measured ones (in Carrier and Wei, arXiv:cond-mat/0403409), while its gaps are usually too narrow, and its spin splittings have had only one test against measurement (Sakano et al., arXiv:1205.3005)."}, "notes": ["The bands, and so the gap, were made self-consistent with spin–orbit coupling, with no atom moved."], "values": {"r²SCAN_gap_without_the_coupling_eV": 0.85, "r²SCAN_gap_with_the_coupling_eV": 0.85, "valence_top_at": "Γ", "conduction_bottom_at": "X", "valence_split_off_energy_eV": 0.02, "valence_spin_splitting_meV": 0, "conduction_spin_splitting_meV": 0, "conduction_spin_splitting_coefficient_α_eV_Å": "under 0.05"}, "structure": {"cell": {"a": 7.58}, "sites": [["Ba", "4a", 0, 0, 0], ["La", "4b", 0.5, 0.5, 0.5], ["Mn", "4c", 0.25, 0.25, 0.25], ["H", "24g", 0.0266, 0.25, 0.25]], "relaxed_in": "r²SCAN", "starting_structure": "a calculated one, made by putting other elements into a structure from the Materials Project or the Crystallography Open Database and relaxing it with the learned potential PET-OMat"}, "ground_state": {"method": "r²SCAN", "program": "dft", "energy_above_hull_meV_per_atom": 48, "magnetic_order": "none"}, "notes_on_the_results": {"notes": ["Without the coupling, the valence edge at Γ is a threefold level. With it, the edge there is fourfold, counting spins, and a twofold level lies 20 meV lower, which is the split-off energy.", "Without the coupling, the conduction edge isn't a threefold level that lies clear of the other bands, so it gets no split-off energy.", "Spins at the valence edge: the band's two branches lie within 1 meV of each other. At Γ the level is fourfold, or nearly, so no one linear coefficient describes it.", "Spins at the conduction edge: the band's two branches lie within 1 meV of each other. Near X they have no splitting that is linear in k, or one with a coefficient under 0.05 eV Å. The fit gives about 0.023, which is too small to be resolved here.", "The remaining notes are on the crystal's structure and ground state.", "At its size, the gap in r²SCAN is typically 20 to 40% too narrow, by our tests, and can be under half the real one."]}, "run_times": {"this_property": ["r²SCAN+SOC single point with band energies (9 atoms, 5×5×5 k-mesh, with a search for the band edges over many further k-points): 8 s on 16 vCPUs (Intel Xeon)."]}}